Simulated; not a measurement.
{"material": "amorphous SiO₂/largely crystalline HfO₂ with an oxide layer of 50% La and 50% Zr, at 3.6×10¹⁴ cations/cm²", "family": "thinner and thicker dipole layers between amorphous silica and largely crystalline hafnia", "design": {"dopant": "La", "codopant": "Zr", "share": 50, "cations": 4}, "added_cations_1e14_per_cm2": {"La": 1.81, "Zr": 1.81}, "method": "Learned potentials made this structure. NEP89 quenched the two films, and PET-MAD relaxed them, and then, with every mass set to 25 u, melted the middle of the stack at 5000 K, held it at 3200 K for 4.5 ps, cooled it to 1400 K in 9 ps and then to 100 K, and relaxed it. r²SCAN at 500 eV (PAW, Γ point, dipole correction) then relaxed it for up to 12 steps, towards 0.12 eV/Å. Atoms tagged 0 stayed where the potentials put them, and those tagged 2 moved as one body. The undoped stacks' and crystalline oxides' values were calculated beforehand in the DFT code, with the same PAW files. A threshold shift is the vacuum step of a blank, which is the same stack with a layer of HfO₂, less this stack's. The blank's layer has as many cations as this one. What HSE06 adds to the blank is taken from a blank with eight. No cell was tested for whether bonds still join the silica to the hafnia.", "check_against_measurements": "At this dose the method failed its check. With La, Al and Y, mean shifts from the blank were 0.165 V off, where predicting no shift gives 0.166, though the three came out in the measured order. From the stack with no layer, which wasn't the check's zero, they were 0.05 V off. The measured values were interpolated or scaled from other doses, and the other elements and quantities are unchecked at this one. Measured with La alone, in other stacks: −55 mV for each 10¹⁴/cm² (Suarez-Segovia et al., IEEE Electron Device Letters), and −0.35 V from a cap of unknown dose (Sato et al., VLSI Symposium 2008). No measured shift was compared for Zr.", "limits": "There is no silicon channel, gate metal or fixed charge, and the layer was put at the interface by hand. The potentials have no explicit long-range electrostatics. PET-MAD's energies favour large dipoles more than r²SCAN's do, so it probably exaggerates differences between layers. The slab's free faces can set its gap. The melt's height is fixed by an assumed volume for each oxide, which the added thickness mostly repeats.", "note": "This is one small glass. Its step scatters from glass to glass by 0.6 to 1.2 V, depending on the layer, so only the mean of many is a prediction. A state's shares are as the DFT code divides it among the atoms, and another division would give other shares.", "zero_of_the_shifts": "The blank only adds HfO₂ to HfO₂, which should shift nothing, yet its vacuum step lies 0.21 ± 0.05 V from that of the stack with no layer, for an unknown cause. So the zero of these shifts is unsure by about that much, and those from the blank were mostly more negative than the measured ones.", "threshold_shift_of_all_cells_V": {"mean": -0.257, "standard_error": 0.071, "cells": 127, "mean_from_the_stack_with_no_layer": -0.046}, "r2SCAN": {"vacuum_step_hafnia_less_silica_eV": -1.497, "slab_gap_eV": 4.23, "highest_filled_state_shares": {"Si": 0.01, "O": 0.95, "Hf": 0.03, "Zr": 0.0, "La": 0.0}, "lowest_empty_state_shares": {"Si": 0.01, "O": 0.35, "Hf": 0.24, "Zr": 0.32, "La": 0.08}, "threshold_shift_V": 0.43, "largest_force_left_eV_per_angstrom": 0.085, "dopants": {"La": {"effective_coordination_number": 4.84, "oxygen_bond_angstrom": 2.42, "share_of_its_oxygens_on_Si": 0.44, "share_of_its_oxygens_on_Hf": 0.67}, "Zr": {"effective_coordination_number": 5.31, "oxygen_bond_angstrom": 2.074, "share_of_its_oxygens_on_Si": 0.45, "share_of_its_oxygens_on_Hf": 0.64}}, "Si_O_Si_bridges": 42, "oxygens_on_one_Si": 12, "O_O_bonds": 0}, "structure_from_the_learned_potentials": {"cell_angstrom": [10.5, 10.5, 28.0], "elements": "Si Si Si O O Si O Si O O O O O Si O Si O Si O O O Si O O Si O O O O O Si Si Si O Si Si O Si O O O O Si O Si O O O O O Si Si O O O Si Si O O O Si O O Si O O O O O O O O Hf O O O Hf O O O O O O O O O O O Hf Hf O O O O Hf O Hf Hf Hf Hf Hf O O O O Hf O Hf O Hf Hf O O O O Hf O O Hf O Hf Hf Hf O O Hf Hf O Hf Hf O O O O Hf O O O O O O O O O O O Zr O Zr O O La O O La", "tags": "10000010011110101010001000001111110011000001101000111111111011110110100012221221221222211111122111212121121212221121112221122111221221211122122111111111111", "positions_angstrom": [[3.847, 3.343, 13.79], [4.351, 6.326, 8.851], [2.448, 8.462, 8.002], [2.838, 4.144, 6.162], [7.627, 9.33, 5.304], [5.653, 1.527, 7.751], [5.308, 0.519, 8.944], [7.677, 0.293, 5.998], [6.146, 0.677, 6.432], [10.472, 3.932, 12.914], [9.508, 7.632, 14.842], [4.159, 6.184, 10.438], [8.378, 5.322, 15.516], [7.079, 5.138, 6.104], [6.533, 1.519, 11.386], [1.261, 4.443, 6.412], [1.206, 3.296, 10.679], [0.442, 7.311, 6.352], [4.587, 8.685, 10.422], [1.574, 8.473, 6.618], [0.241, 3.421, 5.61], [9.214, 2.897, 5.927], [8.701, 5.834, 12.928], [8.537, 1.519, 5.268], [8.112, 7.9, 5.934], [5.745, 7.101, 8.692], [7.882, 7.853, 7.555], [10.353, 6.924, 7.803], [9.862, 5.052, 9.744], [2.392, 0.498, 15.338], [9.745, 6.63, 9.396], [8.139, 1.834, 11.226], [8.417, 6.529, 14.385], [1.737, 5.811, 10.092], [7.291, 6.694, 8.544], [4.309, 4.074, 6.84], [4.865, 7.181, 12.694], [4.071, 7.487, 11.381], [3.362, 9.729, 8.35], [4.557, 2.524, 7.152], [8.149, 4.062, 5.542], [8.451, 0.153, 7.416], [8.473, 1.536, 8.285], [10.351, 7.443, 10.714], [4.26, 10.115, 9.728], [7.405, 5.312, 7.696], [1.61, 8.402, 9.371], [3.285, 7.091, 7.916], [7.002, 2.208, 8.354], [9.685, 7.836, 5.5], [5.298, 0.915, 12.254], [8.859, 4.196, 12.694], [8.19, 6.849, 9.818], [4.588, 2.053, 13.179], [8.421, 3.449, 11.314], [1.157, 0.694, 14.277], [1.453, 7.338, 10.567], [8.828, 1.307, 9.831], [2.469, 7.712, 11.762], [4.376, 4.826, 8.275], [1.301, 3.194, 12.34], [3.154, 3.042, 15.239], [1.436, 1.709, 13.01], [0.875, 4.504, 9.633], [0.984, 4.418, 8.031], [5.074, 4.383, 14.209], [4.126, 0.463, 11.157], [9.368, 2.627, 7.525], [8.899, 1.002, 12.354], [7.318, 6.586, 5.37], [1.026, 5.926, 5.774], [5.529, 4.662, 5.914], [0.876, 9.869, 18.588], [3.761, 6.427, 20.91], [6.249, 1.181, 22.669], [3.762, 9.926, 20.912], [6.208, 2.783, 18.583], [6.291, 6.427, 20.712], [1.044, 6.423, 20.733], [5.31, 4.692, 19.029], [6.248, 4.678, 22.666], [3.449, 1.173, 22.73], [2.63, 3.24, 17.693], [8.688, 8.175, 22.732], [1.003, 4.674, 22.689], [6.248, 8.183, 22.662], [9.018, 2.92, 20.918], [5.124, 2.965, 16.824], [6.167, 9.948, 18.511], [5.919, 9.505, 15.262], [7.966, 9.846, 15.711], [10.366, 8.127, 19.137], [4.27, 8.359, 15.118], [6.29, 9.934, 20.708], [2.3, 6.424, 22.313], [10.125, 9.806, 17.015], [1.266, 6.644, 18.606], [9.273, 4.923, 17.36], [10.136, 1.172, 21.212], [8.956, 1.144, 16.658], [7.541, 9.925, 22.297], [5.519, 5.713, 16.511], [1.045, 9.925, 20.732], [5.061, 0.128, 16.648], [0.085, 4.693, 19.012], [2.3, 2.922, 22.312], [6.963, 7.316, 14.412], [10.133, 4.672, 21.215], [5.137, 8.19, 19.1], [7.541, 6.425, 22.299], [2.3, 9.924, 22.313], [9.018, 9.923, 20.916], [2.134, 0.897, 18.1], [10.068, 2.951, 17.105], [6.293, 2.923, 20.71], [0.947, 2.721, 18.598], [10.226, 1.066, 14.972], [4.986, 1.179, 19.064], [7.541, 2.921, 22.299], [3.448, 8.174, 22.729], [4.88, 4.676, 21.193], [3.702, 4.687, 16.712], [6.059, 6.526, 18.382], [1.045, 2.918, 20.73], [3.764, 2.925, 20.914], [8.63, 8.323, 17.163], [3.489, 1.506, 16.715], [10.267, 1.13, 19.079], [4.878, 8.178, 21.191], [4.881, 1.176, 21.192], [3.076, 5.975, 15.248], [1.004, 8.176, 22.69], [8.687, 4.671, 22.73], [2.021, 8.418, 17.734], [10.134, 8.174, 21.215], [7.542, 3.874, 17.491], [7.99, 9.244, 18.687], [2.975, 5.871, 18.087], [1.005, 1.176, 22.69], [8.691, 1.171, 22.731], [6.46, 8.294, 16.96], [9.018, 6.424, 20.92], [3.447, 4.676, 22.728], [7.511, 1.895, 15.584], [8.064, 6.465, 18.077], [2.707, 3.931, 12.781], [4.948, 6.552, 14.546], [7.44, 1.203, 18.155], [6.843, 3.7, 15.444], [5.852, 10.31, 13.358], [7.806, 3.59, 13.733], [1.831, 8.094, 15.422], [0.141, 6.422, 16.959], [0.912, 9.648, 13.773], [9.072, 9.739, 13.557]]}, "structure_after_r2SCAN": {"cell_angstrom": [10.5, 10.5, 28.0], "elements": "Si Si Si O O Si O Si O O O O O Si O Si O Si O O O Si O O Si O O O O O Si Si Si O Si Si O Si O O O O Si O Si O O O O O Si Si O O O Si Si O O O Si O O Si O O O O O O O O Hf O O O Hf O O O O O O O O O O O Hf Hf O O O O Hf O Hf Hf Hf Hf Hf O O O O Hf O Hf O Hf Hf O O O O Hf O O Hf O Hf Hf Hf O O Hf Hf O Hf Hf O O O O Hf O O O O O O O O O O O Zr O Zr O O La O O La", "tags": "10000010011110101010001000001111110011000001101000111111111011110110100012221221221222211111122111212121121212221121112221122111221221211122122111111111111", "positions_angstrom": [[3.751, 3.422, 13.711], [4.351, 6.326, 8.851], [2.448, 8.462, 8.002], [2.838, 4.144, 6.162], [7.627, 9.33, 5.304], [5.653, 1.527, 7.751], [5.323, 0.502, 8.927], [7.677, 0.293, 5.998], [6.146, 0.677, 6.432], [10.371, 3.958, 12.832], [9.444, 7.702, 14.71], [4.132, 6.207, 10.427], [8.333, 5.372, 15.369], [7.079, 5.138, 6.104], [6.464, 1.602, 11.307], [1.261, 4.443, 6.412], [1.148, 3.277, 10.627], [0.442, 7.311, 6.352], [4.583, 8.724, 10.413], [1.574, 8.473, 6.618], [0.241, 3.421, 5.61], [9.214, 2.897, 5.927], [8.68, 5.914, 12.792], [8.537, 1.519, 5.268], [8.112, 7.9, 5.934], [5.745, 7.101, 8.692], [7.882, 7.853, 7.555], [10.353, 6.924, 7.803], [9.848, 5.079, 9.728], [2.304, 0.575, 15.265], [9.745, 6.658, 9.391], [8.069, 1.917, 11.174], [8.364, 6.589, 14.248], [1.723, 5.804, 10.116], [7.291, 6.694, 8.544], [4.309, 4.074, 6.84], [4.962, 7.228, 12.609], [4.078, 7.518, 11.361], [3.362, 9.729, 8.35], [4.557, 2.524, 7.152], [8.149, 4.062, 5.542], [8.451, 0.153, 7.416], [8.473, 1.536, 8.285], [10.362, 7.462, 10.708], [4.242, 10.137, 9.709], [7.405, 5.312, 7.696], [1.639, 8.394, 9.384], [3.285, 7.091, 7.916], [7.002, 2.208, 8.354], [9.685, 7.836, 5.5], [5.228, 1.006, 12.179], [8.773, 4.272, 12.565], [8.189, 6.881, 9.816], [4.506, 2.132, 13.107], [8.337, 3.532, 11.181], [1.072, 0.751, 14.205], [1.462, 7.338, 10.578], [8.805, 1.303, 9.833], [2.479, 7.716, 11.778], [4.376, 4.826, 8.275], [1.212, 3.221, 12.28], [3.052, 3.125, 15.155], [1.37, 1.745, 12.936], [0.852, 4.517, 9.622], [0.984, 4.418, 8.031], [4.962, 4.469, 14.121], [4.059, 0.527, 11.097], [9.368, 2.627, 7.525], [8.827, 1.164, 12.351], [7.318, 6.586, 5.37], [1.026, 5.926, 5.774], [5.529, 4.662, 5.914], [0.774, 9.968, 18.442], [3.64, 6.545, 20.761], [6.127, 1.298, 22.52], [3.64, 10.044, 20.763], [6.115, 2.892, 18.446], [6.169, 6.545, 20.564], [0.922, 6.541, 20.584], [5.182, 4.808, 18.876], [6.126, 4.796, 22.518], [3.328, 1.291, 22.581], [2.557, 3.328, 17.609], [8.567, 8.292, 22.584], [0.882, 4.791, 22.541], [6.127, 8.301, 22.514], [8.896, 3.038, 20.769], [5.046, 3.055, 16.692], [6.07, 10.059, 18.375], [5.817, 9.607, 15.154], [7.869, 9.939, 15.585], [10.246, 8.236, 18.992], [4.189, 8.451, 14.966], [6.169, 10.052, 20.56], [2.179, 6.542, 22.164], [10.025, 9.889, 16.878], [1.144, 6.747, 18.47], [9.184, 5.012, 17.213], [10.014, 1.29, 21.064], [8.876, 1.236, 16.55], [7.42, 10.043, 22.148], [5.444, 5.797, 16.401], [0.923, 10.043, 20.583], [4.972, 0.227, 16.526], [-0.028, 4.804, 18.873], [2.178, 3.04, 22.164], [6.918, 7.351, 14.329], [10.011, 4.789, 21.066], [5.029, 8.303, 18.958], [7.42, 6.542, 22.151], [2.178, 10.042, 22.164], [8.896, 10.04, 20.767], [2.021, 1.006, 18.002], [9.988, 3.056, 16.961], [6.171, 3.041, 20.561], [0.847, 2.819, 18.458], [10.15, 1.15, 14.892], [4.863, 1.299, 18.912], [7.419, 3.039, 22.15], [3.327, 8.292, 22.58], [4.758, 4.794, 21.045], [3.622, 4.772, 16.628], [5.973, 6.645, 18.251], [0.924, 3.036, 20.582], [3.642, 3.043, 20.765], [8.543, 8.408, 17.028], [3.4, 1.599, 16.632], [10.147, 1.235, 18.925], [4.757, 8.296, 21.042], [4.759, 1.294, 21.044], [3.0, 6.058, 15.158], [0.883, 8.293, 22.541], [8.566, 4.789, 22.582], [1.905, 8.51, 17.598], [10.012, 8.292, 21.066], [7.459, 3.975, 17.376], [7.888, 9.345, 18.539], [2.842, 5.969, 17.961], [0.883, 1.294, 22.541], [8.569, 1.288, 22.583], [6.364, 8.382, 16.829], [8.897, 6.542, 20.772], [3.326, 4.794, 22.579], [7.441, 2.005, 15.467], [7.97, 6.552, 17.93], [2.6, 3.995, 12.711], [4.884, 6.638, 14.477], [7.33, 1.306, 18.032], [6.754, 3.786, 15.314], [5.803, 10.398, 13.256], [7.65, 3.721, 13.567], [1.695, 8.113, 15.284], [0.028, 6.537, 16.817], [0.811, 9.718, 13.679], [8.957, 9.824, 13.439]]}, "run_times": ["melt and quench of 2 cells with the learned potential PET-MAD, 64 runs (155 atoms): 3,767 to 5,596 s each on 4 vCPUs (AMD EPYC, Intel Xeon).", "r²SCAN relaxation, 128 runs (155 atoms): 109 to 782 s each on 16 vCPUs (AMD EPYC, Intel Xeon).", "HSE06 single point, 3 runs (155 atoms): 532 to 714 s each on 16 vCPUs (AMD EPYC, Intel Xeon)."]}